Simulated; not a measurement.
{"material": "Rh on BeTe(110)", "family": "semiconductors under one contact", "design": {"semiconductor": "BeTe", "face": "(110)", "contact": "Rh"}, "name": "Rh on BeTe(110)", "semiconductor": "BeTe", "semiconductor_face": "(110)", "contact": "Rh", "contact_structure": "fcc", "contact_space_group": "Fm-3m", "spin": "none, so any magnetic order is left out", "terminating_element": null, "segregated_element": null, "method": "Periodic cells of alternating semiconductor and contact, each with two interfaces and its own orientation of the contact, which takes the strain. The learned potential PET-MAD chose each cell's endings and arrangement. Our DFT code then relaxed all but the semiconductor's middle in r²SCAN (PAW, 480 eV). A barrier joins r²SCAN's Fermi level to the bulk's HSE06 band edges through the electrostatic potential in that middle, with spin–orbit coupling in the valence edge. It and the interface energy are means of the cell's two interfaces. The interface energy is against the bulk semiconductor and the strained contact, whose strain energy is the learned potential's, at the chemical potentials given, which are in the middle of any range that is left free, and against the pure element for any added atoms. That with no reservoir has each cell at the potentials that favour it least, of those that the two crystals allow. A relaxation has settled once its forces are under 0.12 eV/Å and the next step promises under 0.03 eV, or once they are under 0.35 eV/Å and two steps have gained under 0.03 eV.", "check_against_measurements": {"summary": "The calculated electron barriers were compared with 84 published values, for cleanly laid metals and a few silicides on 16 semiconductors, and their difference between two semiconductors under one contact was 0.42 eV off (root mean square), or 0.38 eV without two partly finished cases. Diamond, SiC, GaN and ZnO were then set aside, as their barriers had been 0.6 to 1.2 eV off in separate checks of changing the contact, and on the other eleven it was 0.30 eV off, against 0.58 eV for predicting none, with barriers that were 0.16 eV too low on average, and nearly 0.4 eV on ZnS, ZnTe and CdTe. The difference between two contacts on one III–V crystal was worse than predicting none, and so was that between two nitrides or other such compounds on Si or Ge. On Ge, counting a later comparison, six of the seven contacts that were calculated under 0.35 eV measure 0.49 to 0.60. The ordered alloys, InAs, GaSb, AlSb, AlP, BP, BAs, BeTe, CdSe, the polar faces of CdS, compound contacts on any of these but Si and Ge, hole barriers, interface energies and the effect of changing the face are unchecked.", "properties": {"electron barrier": {"bar": "missed, with an error in a change of 0.42 eV, against a bar of 0.40 and 1.50 for predicting no change, once two partly finished cases are counted", "least_change_taken_as_resolved": "0.45 eV"}}, "failed": {"a barrier's change between two contacts on one III–V crystal": "an error in a change of 0.22 eV, against a bar of 0.40 and 0.17 for predicting no change", "a barrier's change between two nitrides or other such compounds on Si or Ge": "an error in a change of 0.36 eV, against a bar of 0.40 and 0.26 for predicting no change"}}, "notes": ["every interface is clean and at 0 K; the search lets the outer 3 to 4 Å of each crystal mix, which for a reactive metal can take up most or all of the contact, as that may be only 11 Å thick", "the search is short and can miss the lowest arrangement, and the barriers have no image lowering or band bending", "the k-mesh is shifted to leave out the zone's centre, so states at a band's very edge aren't sampled; a negative barrier means that the Fermi level lies in the band, and its size is rough", "VASP supplied the band edges' small steps from the k-mesh to the true extrema, and the spin–orbit shift"], "caution": "Some of these results are doubtful; see the notes after them.", "electron_barrier_eV": 1.99, "hole_barrier_eV": 0.42, "hse06_band_gap_eV": 2.41, "interface_energy_J_per_m2": 0.57, "interface_energy_with_no_reservoir_J_per_m2": 0.67, "values_are": "means over the cells", "cells_without_a_result": 0, "barrier_standard_error_eV": 0.09, "barrier_standard_error_is": "from the difference between a cell's two interfaces", "chemical_potentials_against_the_elements_eV": {"Be": -0.47, "Te": -0.47, "Rh": 0.0}, "cells": [{"contact_face": "(110)", "contact_strains_percent": [-0.7, -0.7], "area_angstrom2": 90.6, "formula": "Be60Rh90Te59", "electron_barrier_eV": 2.05, "hole_barrier_eV": 0.36, "interface_energy_J_per_m2": 0.62, "rough_electron_barriers_at_the_semiconductors_upper_and_lower_faces_from_the_field_in_its_middle_eV": [2.25, 1.85], "k_mesh": [4, 2, 1], "largest_force_eV_per_angstrom": 0.106, "relaxation_settled": true, "thickest_mixed_layer_angstrom": 3.4, "contact_atoms": 90, "contact_atoms_over_3.6_angstrom_from_the_semiconductors": 40, "structure_from_the_learned_potential": {"lattice_angstrom": [[8.005, 0.0, 0.0], [0.0, 11.32, 0.0], [2.659, 2.627, 43.474]], "species": ["Rh", "Rh", "Rh", "Rh", "Rh", "Rh", "Rh", "Rh", "Rh", "Rh", "Rh", "Rh", "Rh", "Rh", "Rh", "Rh", "Rh", "Rh", "Be", "Be", "Be", "Be", "Rh", "Rh", "Rh", "Rh", "Rh", "Be", "Be", "Be", "Be", "Rh", "Te", "Rh", "Te", "Te", "Rh", "Te", "Te", "Rh", "Rh", "Te", "Te", "Te", "Te", "Te", "Te", "Te", "Be", "Be", "Be", "Be", "Be", "Be", "Be", "Be", "Te", "Te", "Te", "Te", "Te", "Te", "Te", "Te", "Be", "Be", "Be", "Be", "Te", "Te", "Te", "Te", "Be", "Be", "Be", "Be", "Te", "Te", "Te", "Te", "Be", "Be", "Be", "Be", "Te", "Te", "Te", "Te", "Be", "Be", "Be", "Be", "Te", "Te", "Te", "Te", "Be", "Be", "Be", "Be", "Te", "Te", "Te", "Te", "Be", "Be", "Be", "Be", "Te", "Te", "Te", "Te", "Be", "Be", "Be", "Be", "Te", "Te", "Te", "Te", "Be", "Be", "Be", "Be", "Be", "Be", "Be", "Be", "Te", "Te", "Te", "Te", "Te", "Te", "Te", "Te", "Be", "Te", "Te", "Te", "Be", "Rh", "Be", "Be", "Be", "Be", "Rh", "Rh", "Rh", "Rh", "Rh", "Rh", "Rh", "Be", "Be", "Rh", "Rh", "Rh", "Rh", "Rh", "Rh", "Rh", "Rh", "Rh", "Rh", "Rh", "Rh", "Rh", "Rh", "Rh", "Rh", "Rh", "Rh", "Rh", "Rh", "Rh", "Rh", "Rh", "Rh", "Rh", "Rh", "Rh", "Rh", "Rh", "Rh", "Rh", "Rh", "Rh", "Rh", "Rh", "Rh", "Rh", "Rh", "Rh", "Rh", "Rh", "Rh", "Rh", "Rh", "Rh", "Rh", "Rh", "Rh", "Rh", "Rh", "Rh", "Rh", "Rh", "Rh"], "cartesian_positions_angstrom": [[5.565, 0.526, -18.519], [2.046, 10.617, -18.472], [0.284, 4.316, -18.439], [4.722, 3.054, -18.423], [3.797, 5.557, -18.42], [1.113, 1.778, -18.445], [2.89, 8.068, -18.409], [6.48, 9.337, -18.428], [7.328, 6.805, -18.384], [4.259, 9.956, -17.205], [0.689, 8.702, -17.173], [2.534, 3.609, -17.155], [7.821, 11.227, -17.141], [6.837, 2.384, -17.072], [6.07, 4.936, -17.023], [5.052, 7.408, -17.008], [3.474, 1.127, -16.88], [1.638, 6.124, -16.83], [5.635, 0.538, -16.231], [0.282, 4.093, -16.161], [3.824, 5.305, -16.12], [2.019, 10.519, -16.154], [1.095, 1.821, -15.798], [7.321, 6.999, -15.675], [2.851, 8.29, -15.612], [4.762, 3.13, -15.467], [6.331, 9.778, -15.414], [4.031, 10.259, -15.049], [0.604, 9.036, -14.987], [0.176, 11.193, -14.927], [7.132, 2.429, -14.782], [2.048, 4.173, -14.534], [5.164, 7.686, -14.366], [6.925, 4.678, -14.36], [1.377, 6.665, -14.128], [3.031, 1.529, -14.134], [2.101, 10.336, -13.81], [6.136, 11.163, -13.251], [4.508, 4.55, -13.237], [0.508, 1.154, -13.096], [6.005, 2.451, -12.809], [0.321, 3.722, -12.458], [3.82, 9.775, -11.865], [0.363, 9.948, -11.858], [6.035, 7.104, -10.13], [2.03, 1.57, -10.092], [2.01, 7.083, -10.09], [5.976, 1.487, -10.145], [3.933, 11.389, -10.025], [0.085, 0.174, -9.928], [0.002, 5.927, -9.559], [4.039, 6.0, -9.52], [6.009, 8.484, -8.051], [2.006, 8.492, -8.031], [2.002, 2.808, -8.024], [5.992, 2.812, -8.059], [4.007, 9.925, -8.019], [0.003, 9.928, -8.009], [4.005, 4.215, -7.976], [8.0, 4.192, -7.968], [6.004, 7.075, -6.004], [6.004, 1.415, -6.004], [2.001, 7.075, -6.004], [2.001, 1.415, -6.004], [0.0, 0.0, -6.004], [0.0, 5.66, -6.004], [4.002, 0.0, -6.004], [4.002, 5.66, -6.004], [0.0, 9.905, -4.002], [0.0, 4.245, -4.002], [4.002, 9.905, -4.002], [4.002, 4.245, -4.002], [2.001, 2.83, -4.002], [2.001, 8.49, -4.002], [6.004, 2.83, -4.002], [6.004, 8.49, -4.002], [2.001, 1.415, -2.001], [2.001, 7.075, -2.001], [6.004, 1.415, -2.001], [6.004, 7.075, -2.001], [4.002, 5.66, -2.001], [4.002, 0.0, -2.001], [0.0, 5.66, -2.001], [0.0, 0.0, -2.001], [4.002, 4.245, 0.0], [4.002, 9.905, 0.0], [0.0, 4.245, 0.0], [0.0, 9.905, 0.0], [6.004, 8.49, 0.0], [6.004, 2.83, 0.0], [2.001, 8.49, 0.0], [2.001, 2.83, 0.0], [6.004, 7.075, 2.001], [6.004, 1.415, 2.001], [2.001, 7.075, 2.001], [2.001, 1.415, 2.001], [0.0, 0.0, 2.001], [0.0, 5.66, 2.001], [4.002, 0.0, 2.001], [4.002, 5.66, 2.001], [0.0, 9.905, 4.002], [0.0, 4.245, 4.002], [4.002, 9.905, 4.002], [4.002, 4.245, 4.002], [2.001, 2.83, 4.002], [2.001, 8.49, 4.002], [6.004, 2.83, 4.002], [6.004, 8.49, 4.002], [2.001, 1.415, 6.004], [2.001, 7.075, 6.004], [6.004, 1.415, 6.004], [6.004, 7.075, 6.004], [4.002, 5.66, 6.004], [4.002, 0.0, 6.004], [0.0, 5.66, 6.004], [0.0, 0.0, 6.004], [0.002, 9.865, 7.961], [4.0, 9.881, 7.981], [7.997, 4.245, 8.024], [3.998, 4.277, 8.037], [2.006, 8.459, 8.048], [5.996, 8.463, 8.047], [2.018, 2.833, 8.063], [5.975, 2.825, 8.066], [0.003, 0.344, 9.484], [3.999, 0.342, 9.544], [7.987, 6.067, 9.596], [3.994, 5.816, 9.993], [1.99, 7.211, 10.118], [6.017, 1.447, 10.126], [1.989, 1.463, 10.129], [5.99, 7.225, 10.122], [4.096, 4.325, 11.988], [0.104, 4.54, 12.904], [3.807, 9.869, 12.963], [7.864, 9.019, 13.182], [5.686, 5.075, 13.526], [2.896, 6.824, 14.112], [1.139, 0.815, 14.111], [4.841, 1.723, 14.132], [3.721, 4.33, 14.513], [5.827, 10.054, 14.563], [6.347, 7.884, 14.646], [1.972, 9.444, 14.641], [7.316, 5.849, 14.754], [0.223, 3.074, 14.776], [3.398, 11.123, 15.322], [1.489, 5.004, 15.32], [0.676, 7.705, 15.416], [5.104, 6.262, 15.444], [5.999, 3.752, 15.444], [2.537, 2.525, 15.485], [6.966, 1.161, 15.545], [4.308, 8.87, 15.939], [7.803, 10.018, 15.979], [6.434, 8.234, 16.864], [2.907, 6.969, 16.853], [1.152, 0.573, 16.893], [3.759, 4.402, 16.912], [2.035, 9.441, 16.944], [4.701, 1.874, 16.943], [7.335, 5.689, 16.957], [0.246, 3.141, 16.963], [5.562, 10.722, 17.048], [1.563, 5.039, 18.218], [0.685, 7.558, 18.236], [3.345, 11.324, 18.251], [6.014, 3.795, 18.254], [5.121, 6.304, 18.249], [2.464, 2.525, 18.26], [7.796, 10.066, 18.301], [4.242, 8.805, 18.3], [6.937, 1.271, 18.284], [6.459, 8.184, 19.639], [2.891, 6.936, 19.603], [7.345, 5.678, 19.654], [5.586, 10.691, 19.664], [2.014, 9.438, 19.665], [4.692, 1.897, 19.619], [1.146, 0.628, 19.613], [3.789, 4.421, 19.605], [0.238, 3.161, 19.642], [4.238, 8.816, 21.028], [0.683, 7.56, 20.986], [5.115, 6.3, 20.967], [3.354, 11.325, 20.972], [7.795, 10.066, 21.019], [2.466, 2.526, 20.949], [6.916, 1.265, 20.963], [1.571, 5.049, 20.955], [6.013, 3.792, 20.969], [2.015, 9.438, 22.362], [6.462, 8.18, 22.316], [2.908, 6.928, 22.299], [1.128, 0.635, 22.32], [5.576, 10.688, 22.358], [0.232, 3.157, 22.277], [4.688, 1.901, 22.278], [7.36, 5.675, 22.332], [3.794, 4.41, 22.299], [7.791, 10.068, 23.708], [4.24, 8.818, 23.748], [0.692, 7.556, 23.71], [6.895, 1.272, 23.624], [3.342, 11.34, 23.635], [6.022, 3.8, 23.688], [2.468, 2.529, 23.636], [5.12, 6.305, 23.669], [1.58, 5.052, 23.653]]}, "structure_relaxed_in_r2scan": {"lattice_angstrom": [[8.005, 0.0, 0.0], [0.0, 11.32, 0.0], [2.672, 2.621, 43.456]], "species": ["Rh", "Rh", "Rh", "Rh", "Rh", "Rh", "Rh", "Rh", "Rh", "Rh", "Rh", "Rh", "Rh", "Rh", "Rh", "Rh", "Rh", "Rh", "Be", "Be", "Be", "Be", "Rh", "Rh", "Rh", "Rh", "Rh", "Be", "Be", "Be", "Be", "Rh", "Te", "Rh", "Te", "Te", "Rh", "Te", "Te", "Rh", "Rh", "Te", "Te", "Te", "Te", "Te", "Te", "Te", "Be", "Be", "Be", "Be", "Be", "Be", "Be", "Be", "Te", "Te", "Te", "Te", "Te", "Te", "Te", "Te", "Be", "Be", "Be", "Be", "Te", "Te", "Te", "Te", "Be", "Be", "Be", "Be", "Te", "Te", "Te", "Te", "Be", "Be", "Be", "Be", "Te", "Te", "Te", "Te", "Be", "Be", "Be", "Be", "Te", "Te", "Te", "Te", "Be", "Be", "Be", "Be", "Te", "Te", "Te", "Te", "Be", "Be", "Be", "Be", "Te", "Te", "Te", "Te", "Be", "Be", "Be", "Be", "Te", "Te", "Te", "Te", "Be", "Be", "Be", "Be", "Be", "Be", "Be", "Be", "Te", "Te", "Te", "Te", "Te", "Te", "Te", "Te", "Be", "Te", "Te", "Te", "Be", "Rh", "Be", "Be", "Be", "Be", "Rh", "Rh", "Rh", "Rh", "Rh", "Rh", "Rh", "Be", "Be", "Rh", "Rh", "Rh", "Rh", "Rh", "Rh", "Rh", "Rh", "Rh", "Rh", "Rh", "Rh", "Rh", "Rh", "Rh", "Rh", "Rh", "Rh", "Rh", "Rh", "Rh", "Rh", "Rh", "Rh", "Rh", "Rh", "Rh", "Rh", "Rh", "Rh", "Rh", "Rh", "Rh", "Rh", "Rh", "Rh", "Rh", "Rh", "Rh", "Rh", "Rh", "Rh", "Rh", "Rh", "Rh", "Rh", "Rh", "Rh", "Rh", "Rh", "Rh", "Rh", "Rh", "Rh"], "cartesian_positions_angstrom": [[5.551, 0.53, -18.518], [2.025, 10.617, -18.466], [0.273, 4.312, -18.424], [4.714, 3.068, -18.434], [3.774, 5.56, -18.428], [1.095, 1.786, -18.441], [2.882, 8.075, -18.415], [6.464, 9.348, -18.418], [7.308, 6.807, -18.385], [4.242, 9.955, -17.193], [0.668, 8.699, -17.149], [2.508, 3.63, -17.126], [7.814, 11.238, -17.146], [6.816, 2.385, -17.07], [6.055, 4.93, -17.031], [5.071, 7.419, -17.036], [3.441, 1.136, -16.928], [1.609, 6.138, -16.862], [5.603, 0.544, -16.233], [0.274, 4.114, -16.143], [3.814, 5.298, -16.142], [2.011, 10.529, -16.142], [1.062, 1.832, -15.818], [7.302, 6.945, -15.693], [2.848, 8.279, -15.664], [4.744, 3.141, -15.482], [6.352, 9.822, -15.417], [4.037, 10.213, -15.032], [0.611, 9.043, -14.965], [0.226, 11.196, -14.894], [7.123, 2.42, -14.802], [2.034, 4.119, -14.479], [5.173, 7.713, -14.404], [6.927, 4.626, -14.315], [1.388, 6.645, -14.191], [3.036, 1.452, -14.241], [2.112, 10.267, -13.782], [6.174, 11.127, -13.225], [4.493, 4.487, -13.201], [0.621, 1.167, -13.04], [6.045, 2.421, -12.805], [0.333, 3.714, -12.425], [3.882, 9.783, -11.832], [0.364, 9.917, -11.849], [6.049, 7.11, -10.126], [2.019, 1.531, -10.094], [2.018, 7.107, -10.088], [5.973, 1.48, -10.125], [3.949, 11.385, -10.0], [0.067, 0.142, -9.911], [0.012, 5.931, -9.567], [4.051, 6.002, -9.531], [6.007, 8.484, -8.041], [2.006, 8.499, -8.014], [1.999, 2.818, -8.028], [5.996, 2.809, -8.044], [4.004, 9.924, -8.007], [-0.002, 9.922, -7.998], [4.006, 4.218, -7.986], [8.002, 4.201, -7.973], [6.004, 7.075, -6.004], [6.004, 1.415, -6.004], [2.001, 7.075, -6.004], [2.001, 1.415, -6.004], [0.0, 0.0, -6.004], [0.0, 5.66, -6.004], [4.002, 0.0, -6.004], [4.002, 5.66, -6.004], [0.0, 9.905, -4.002], [0.0, 4.245, -4.002], [4.002, 9.905, -4.002], [4.002, 4.245, -4.002], [2.001, 2.83, -4.002], [2.001, 8.49, -4.002], [6.004, 2.83, -4.002], [6.004, 8.49, -4.002], [2.001, 1.415, -2.001], [2.001, 7.075, -2.001], [6.004, 1.415, -2.001], [6.004, 7.075, -2.001], [4.002, 5.66, -2.001], [4.002, 0.0, -2.001], [0.0, 5.66, -2.001], [0.0, 0.0, -2.001], [4.002, 4.245, 0.0], [4.002, 9.905, 0.0], [0.0, 4.245, 0.0], [0.0, 9.905, 0.0], [6.004, 8.49, 0.0], [6.004, 2.83, 0.0], [2.001, 8.49, 0.0], [2.001, 2.83, 0.0], [6.004, 7.075, 2.001], [6.004, 1.415, 2.001], [2.001, 7.075, 2.001], [2.001, 1.415, 2.001], [0.0, 0.0, 2.001], [0.0, 5.66, 2.001], [4.002, 0.0, 2.001], [4.002, 5.66, 2.001], [0.0, 9.905, 4.002], [0.0, 4.245, 4.002], [4.002, 9.905, 4.002], [4.002, 4.245, 4.002], [2.001, 2.83, 4.002], [2.001, 8.49, 4.002], [6.004, 2.83, 4.002], [6.004, 8.49, 4.002], [2.001, 1.415, 6.004], [2.001, 7.075, 6.004], [6.004, 1.415, 6.004], [6.004, 7.075, 6.004], [4.002, 5.66, 6.004], [4.002, 0.0, 6.004], [0.0, 5.66, 6.004], [0.0, 0.0, 6.004], [0.0, 9.864, 7.964], [4.0, 9.879, 7.985], [7.999, 4.241, 8.028], [4.001, 4.269, 8.036], [2.004, 8.458, 8.043], [5.996, 8.462, 8.042], [2.02, 2.83, 8.054], [5.981, 2.821, 8.06], [0.007, 0.333, 9.493], [4.006, 0.329, 9.563], [7.992, 6.055, 9.596], [3.993, 5.81, 9.972], [1.991, 7.2, 10.122], [6.025, 1.45, 10.13], [1.992, 1.462, 10.125], [5.988, 7.209, 10.122], [4.051, 4.331, 11.987], [0.013, 4.523, 12.92], [3.822, 9.873, 12.954], [7.885, 9.044, 13.16], [5.636, 5.146, 13.526], [2.887, 6.804, 14.114], [1.141, 0.819, 14.103], [4.844, 1.759, 14.179], [3.733, 4.308, 14.536], [5.833, 10.028, 14.526], [6.316, 7.894, 14.623], [1.986, 9.409, 14.638], [7.292, 5.91, 14.749], [0.265, 3.041, 14.75], [3.393, 11.071, 15.312], [1.463, 5.003, 15.327], [0.645, 7.731, 15.4], [5.085, 6.291, 15.464], [6.05, 3.792, 15.41], [2.526, 2.529, 15.494], [6.984, 1.132, 15.546], [4.332, 8.837, 15.941], [7.802, 10.024, 15.984], [6.431, 8.204, 16.876], [2.885, 6.957, 16.867], [1.165, 0.586, 16.913], [3.776, 4.401, 16.881], [2.017, 9.447, 16.954], [4.714, 1.864, 16.913], [7.334, 5.677, 16.945], [0.263, 3.133, 16.932], [5.566, 10.701, 17.011], [1.56, 5.033, 18.229], [0.689, 7.564, 18.248], [3.349, 11.318, 18.253], [6.023, 3.794, 18.242], [5.106, 6.3, 18.249], [2.47, 2.519, 18.269], [7.779, 10.055, 18.298], [4.242, 8.8, 18.311], [6.935, 1.264, 18.266], [6.459, 8.169, 19.636], [2.895, 6.935, 19.583], [7.342, 5.673, 19.632], [5.583, 10.696, 19.644], [2.008, 9.44, 19.66], [4.694, 1.891, 19.588], [1.146, 0.624, 19.607], [3.791, 4.416, 19.585], [0.234, 3.158, 19.615], [4.239, 8.814, 21.022], [0.687, 7.556, 20.974], [5.11, 6.298, 20.978], [3.354, 11.327, 20.965], [7.792, 10.067, 21.008], [2.467, 2.52, 20.958], [6.916, 1.266, 20.953], [1.569, 5.043, 20.941], [6.009, 3.782, 20.95], [2.012, 9.437, 22.349], [6.458, 8.181, 22.298], [2.908, 6.923, 22.292], [1.13, 0.636, 22.327], [5.581, 10.688, 22.336], [0.232, 3.15, 22.266], [4.693, 1.902, 22.278], [7.358, 5.668, 22.327], [3.783, 4.407, 22.301], [7.791, 10.069, 23.702], [4.237, 8.811, 23.733], [0.701, 7.553, 23.684], [6.889, 1.268, 23.616], [3.339, 11.327, 23.639], [6.014, 3.797, 23.677], [2.476, 2.517, 23.64], [5.123, 6.296, 23.664], [1.576, 5.044, 23.637]]}}, {"contact_face": "(110)", "contact_strains_percent": [-0.7, -0.7], "area_angstrom2": 90.6, "formula": "Be56Rh91Te56", "electron_barrier_eV": 1.86, "hole_barrier_eV": 0.55, "interface_energy_J_per_m2": 0.69, "depth_of_the_deepest_atom_whose_bonding_differs_from_the_bulks_angstrom": 4.0, "k_mesh": [4, 2, 1], "largest_force_eV_per_angstrom": 0.082, "relaxation_settled": true, "thickest_mixed_layer_angstrom": 3.4, "contact_atoms": 91, "contact_atoms_over_3.6_angstrom_from_the_semiconductors": 37, "structure_from_the_learned_potential": {"lattice_angstrom": [[8.005, 0.0, 0.0], [0.0, 11.32, 0.0], [-3.128, 1.63, 42.058]], "species": ["Rh", "Rh", "Rh", "Rh", "Rh", "Rh", "Rh", "Rh", "Rh", "Be", "Be", "Rh", "Rh", "Rh", "Rh", "Rh", "Rh", "Rh", "Be", "Be", "Be", "Rh", "Rh", "Rh", "Rh", "Rh", "Rh", "Rh", "Be", "Rh", "Rh", "Be", "Rh", "Te", "Rh", "Te", "Te", "Te", "Te", "Te", "Te", "Te", "Be", "Te", "Te", "Te", "Te", "Be", "Be", "Be", "Be", "Be", "Be", "Be", "Be", "Te", "Te", "Te", "Te", "Te", "Te", "Te", "Te", "Be", "Be", "Be", "Be", "Te", "Te", "Te", "Te", "Be", "Be", "Be", "Be", "Te", "Te", "Te", "Te", "Be", "Be", "Be", "Be", "Te", "Te", "Te", "Te", "Be", "Be", "Be", "Be", "Te", "Te", "Te", "Te", "Be", "Be", "Be", "Be", "Te", "Te", "Te", "Te", "Be", "Be", "Be", "Be", "Te", "Te", "Te", "Te", "Be", "Be", "Be", "Be", "Te", "Te", "Te", "Te", "Be", "Be", "Be", "Be", "Be", "Be", "Be", "Te", "Te", "Te", "Te", "Te", "Te", "Te", "Te", "Rh", "Rh", "Rh", "Be", "Be", "Be", "Rh", "Rh", "Rh", "Rh", "Rh", "Rh", "Rh", "Be", "Be", "Rh", "Rh", "Rh", "Rh", "Rh", "Rh", "Rh", "Rh", "Rh", "Rh", "Rh", "Rh", "Rh", "Rh", "Rh", "Rh", "Rh", "Rh", "Rh", "Rh", "Rh", "Rh", "Rh", "Rh", "Rh", "Rh", "Rh", "Rh", "Rh", "Rh", "Rh", "Rh", "Rh", "Rh", "Rh", "Rh", "Rh", "Rh", "Rh", "Rh", "Rh", "Rh", "Rh", "Rh", "Rh", "Rh", "Rh", "Rh", "Rh", "Rh", "Rh", "Rh", "Rh", "Rh"], "cartesian_positions_angstrom": [[0.426, 1.814, -18.949], [3.124, 9.451, -18.871], [0.5, 9.469, -18.893], [5.774, 5.668, -18.858], [5.788, 9.391, -18.866], [3.116, 1.848, -18.838], [3.166, 5.694, -18.797], [5.725, 1.946, -18.795], [0.517, 5.657, -18.729], [4.529, 7.682, -17.883], [1.765, 11.326, -17.89], [7.036, 11.288, -17.589], [7.181, 7.566, -17.544], [1.753, 3.612, -17.54], [7.143, 3.73, -17.513], [4.412, 11.213, -17.506], [1.882, 7.712, -17.247], [4.437, 3.875, -17.152], [6.217, 5.619, -16.707], [2.403, 5.51, -16.682], [0.123, 9.596, -16.645], [0.604, 1.589, -16.357], [3.215, 1.677, -16.113], [5.641, 9.138, -16.128], [4.241, 6.515, -16.067], [5.977, 1.903, -16.024], [0.339, 5.777, -15.936], [2.177, 10.453, -15.837], [7.977, 3.472, -15.389], [2.339, 4.013, -14.948], [0.142, 8.24, -14.948], [4.452, 3.081, -14.918], [7.484, 10.985, -14.883], [2.687, 8.144, -14.792], [6.094, 4.645, -14.726], [4.902, 11.213, -14.727], [5.897, 7.249, -14.192], [1.593, 1.041, -14.081], [0.415, 4.917, -13.428], [4.096, 4.282, -12.956], [7.901, 9.601, -12.679], [3.876, 9.964, -11.936], [5.808, 8.669, -11.905], [6.013, 1.54, -10.156], [1.985, 7.154, -10.158], [2.019, 1.55, -10.133], [5.988, 7.074, -10.039], [4.027, 11.434, -9.995], [8.014, 0.411, -9.628], [3.914, 5.938, -9.586], [0.06, 5.966, -9.538], [6.002, 2.763, -8.083], [2.004, 2.775, -8.067], [2.023, 8.484, -8.041], [5.982, 8.542, -7.984], [0.008, 9.91, -8.034], [3.998, 9.937, -8.014], [4.003, 4.212, -7.988], [8.003, 4.21, -7.979], [6.004, 7.075, -6.004], [6.004, 1.415, -6.004], [2.001, 7.075, -6.004], [2.001, 1.415, -6.004], [0.0, 0.0, -6.004], [0.0, 5.66, -6.004], [4.002, 0.0, -6.004], [4.002, 5.66, -6.004], [0.0, 9.905, -4.002], [0.0, 4.245, -4.002], [4.002, 9.905, -4.002], [4.002, 4.245, -4.002], [2.001, 2.83, -4.002], [2.001, 8.49, -4.002], [6.004, 2.83, -4.002], [6.004, 8.49, -4.002], [2.001, 1.415, -2.001], [2.001, 7.075, -2.001], [6.004, 1.415, -2.001], [6.004, 7.075, -2.001], [4.002, 5.66, -2.001], [4.002, 0.0, -2.001], [0.0, 5.66, -2.001], [0.0, 0.0, -2.001], [4.002, 4.245, 0.0], [4.002, 9.905, 0.0], [0.0, 4.245, 0.0], [0.0, 9.905, 0.0], [6.004, 8.49, 0.0], [6.004, 2.83, 0.0], [2.001, 8.49, 0.0], [2.001, 2.83, 0.0], [6.004, 7.075, 2.001], [6.004, 1.415, 2.001], [2.001, 7.075, 2.001], [2.001, 1.415, 2.001], [0.0, 0.0, 2.001], [0.0, 5.66, 2.001], [4.002, 0.0, 2.001], [4.002, 5.66, 2.001], [0.0, 9.905, 4.002], [0.0, 4.245, 4.002], [4.002, 9.905, 4.002], [4.002, 4.245, 4.002], [2.001, 2.83, 4.002], [2.001, 8.49, 4.002], [6.004, 2.83, 4.002], [6.004, 8.49, 4.002], [2.001, 1.415, 6.004], [2.001, 7.075, 6.004], [6.004, 1.415, 6.004], [6.004, 7.075, 6.004], [4.002, 5.66, 6.004], [4.002, 0.0, 6.004], [0.0, 5.66, 6.004], [0.0, 0.0, 6.004], [0.014, 9.968, 8.028], [7.999, 4.265, 7.963], [3.999, 4.149, 7.98], [3.994, 9.942, 8.003], [6.051, 8.581, 7.985], [1.963, 8.56, 7.989], [1.925, 2.818, 8.007], [6.059, 2.804, 8.035], [4.019, 5.879, 9.57], [4.094, 0.345, 9.722], [0.019, 5.83, 9.789], [6.204, 1.372, 10.018], [5.971, 7.112, 10.055], [2.064, 7.106, 10.062], [2.056, 1.607, 10.187], [-0.017, 9.635, 11.665], [7.975, 4.478, 11.805], [3.99, 10.72, 12.081], [4.521, 3.72, 12.314], [1.486, 0.246, 12.448], [6.479, 0.284, 12.471], [1.977, 3.019, 12.475], [5.538, 7.322, 12.728], [2.465, 7.324, 12.723], [-0.026, 1.901, 12.937], [3.996, 5.814, 13.634], [4.046, 1.543, 13.64], [4.002, 8.798, 13.685], [1.373, 5.46, 13.755], [1.366, 9.119, 13.761], [6.64, 5.449, 13.759], [6.639, 9.122, 13.784], [1.706, 1.629, 14.274], [6.312, 1.642, 14.281], [0.007, 3.259, 14.799], [-0.004, 11.289, 14.868], [5.319, 3.562, 15.016], [-0.002, 7.28, 15.106], [2.674, 10.989, 15.076], [5.326, 10.998, 15.087], [2.695, 3.57, 15.078], [5.413, 7.273, 15.224], [2.583, 7.284, 15.225], [4.0, 1.631, 16.37], [6.696, 5.322, 16.434], [1.311, 5.343, 16.452], [1.293, 9.215, 16.452], [6.688, 9.206, 16.478], [4.001, 9.151, 16.487], [4.001, 5.417, 16.487], [6.668, 1.645, 16.491], [1.343, 1.639, 16.493], [0.002, 11.101, 17.775], [-0.004, 7.271, 17.808], [0.005, 3.484, 17.795], [5.334, 11.069, 17.792], [5.355, 7.282, 17.833], [5.334, 3.508, 17.782], [2.665, 11.067, 17.783], [2.651, 7.283, 17.826], [2.667, 3.508, 17.813], [6.673, 9.186, 19.166], [6.674, 5.379, 19.146], [6.662, 1.628, 19.15], [4.001, 9.154, 19.148], [4.002, 5.408, 19.148], [3.996, 1.63, 19.12], [1.322, 9.179, 19.11], [1.327, 5.392, 19.16], [1.347, 1.626, 19.205], [5.349, 7.278, 20.518], [5.327, 3.523, 20.477], [5.33, 11.051, 20.467], [2.661, 7.288, 20.498], [2.659, 3.54, 20.533], [2.669, 11.029, 20.488], [-0.009, 7.283, 20.479], [0.004, 3.52, 20.508], [-0.005, 11.053, 20.5], [4.0, 5.424, 21.847], [3.986, 1.624, 21.809], [4.018, 9.136, 21.862], [1.324, 5.438, 21.906], [1.336, 1.627, 21.852], [1.321, 9.16, 21.823], [6.677, 5.398, 21.855], [6.665, 1.635, 21.813], [6.681, 9.165, 21.907]]}, "structure_relaxed_in_r2scan": {"lattice_angstrom": [[8.005, 0.0, 0.0], [0.0, 11.32, 0.0], [-3.154, 1.629, 42.035]], "species": ["Rh", "Rh", "Rh", "Rh", "Rh", "Rh", "Rh", "Rh", "Rh", "Be", "Be", "Rh", "Rh", "Rh", "Rh", "Rh", "Rh", "Rh", "Be", "Be", "Be", "Rh", "Rh", "Rh", "Rh", "Rh", "Rh", "Rh", "Be", "Rh", "Rh", "Be", "Rh", "Te", "Rh", "Te", "Te", "Te", "Te", "Te", "Te", "Te", "Be", "Te", "Te", "Te", "Te", "Be", "Be", "Be", "Be", "Be", "Be", "Be", "Be", "Te", "Te", "Te", "Te", "Te", "Te", "Te", "Te", "Be", "Be", "Be", "Be", "Te", "Te", "Te", "Te", "Be", "Be", "Be", "Be", "Te", "Te", "Te", "Te", "Be", "Be", "Be", "Be", "Te", "Te", "Te", "Te", "Be", "Be", "Be", "Be", "Te", "Te", "Te", "Te", "Be", "Be", "Be", "Be", "Te", "Te", "Te", "Te", "Be", "Be", "Be", "Be", "Te", "Te", "Te", "Te", "Be", "Be", "Be", "Be", "Te", "Te", "Te", "Te", "Be", "Be", "Be", "Be", "Be", "Be", "Be", "Te", "Te", "Te", "Te", "Te", "Te", "Te", "Te", "Rh", "Rh", "Rh", "Be", "Be", "Be", "Rh", "Rh", "Rh", "Rh", "Rh", "Rh", "Rh", "Be", "Be", "Rh", "Rh", "Rh", "Rh", "Rh", "Rh", "Rh", "Rh", "Rh", "Rh", "Rh", "Rh", "Rh", "Rh", "Rh", "Rh", "Rh", "Rh", "Rh", "Rh", "Rh", "Rh", "Rh", "Rh", "Rh", "Rh", "Rh", "Rh", "Rh", "Rh", "Rh", "Rh", "Rh", "Rh", "Rh", "Rh", "Rh", "Rh", "Rh", "Rh", "Rh", "Rh", "Rh", "Rh", "Rh", "Rh", "Rh", "Rh", "Rh", "Rh", "Rh", "Rh", "Rh", "Rh"], "cartesian_positions_angstrom": [[0.481, 1.803, -18.91], [3.136, 9.438, -18.813], [0.52, 9.438, -18.839], [5.8, 5.669, -18.82], [5.829, 9.38, -18.836], [3.149, 1.838, -18.836], [3.177, 5.677, -18.725], [5.782, 1.89, -18.793], [0.528, 5.637, -18.724], [4.541, 7.725, -17.971], [1.742, 11.344, -17.872], [7.118, 11.27, -17.514], [7.187, 7.499, -17.465], [1.833, 3.654, -17.472], [7.206, 3.684, -17.525], [4.47, 11.218, -17.48], [1.873, 7.586, -17.314], [4.541, 3.855, -17.306], [6.291, 5.52, -16.666], [2.645, 5.305, -16.314], [0.173, 9.527, -16.596], [0.594, 1.686, -16.286], [3.206, 1.721, -16.204], [5.768, 9.242, -16.141], [4.366, 6.576, -16.204], [5.927, 1.965, -16.013], [0.399, 5.642, -15.923], [2.217, 10.474, -15.841], [7.669, 3.427, -15.257], [1.954, 3.549, -14.693], [0.103, 8.146, -14.894], [4.272, 3.339, -15.101], [7.537, 10.959, -14.846], [2.654, 8.097, -14.893], [5.98, 4.767, -14.616], [4.946, 11.26, -14.725], [5.788, 7.348, -14.174], [1.603, 0.98, -14.012], [0.292, 5.023, -13.361], [3.89, 4.339, -12.975], [7.9, 9.545, -12.649], [3.852, 9.976, -11.919], [5.77, 8.649, -11.942], [6.021, 1.539, -10.16], [1.987, 7.165, -10.133], [2.024, 1.548, -10.121], [5.976, 7.07, -10.06], [4.033, 11.448, -9.994], [8.02, 0.398, -9.625], [3.913, 5.912, -9.619], [0.052, 5.959, -9.565], [6.006, 2.769, -8.079], [2.003, 2.786, -8.055], [2.025, 8.492, -8.034], [5.978, 8.535, -7.992], [0.006, 9.907, -8.032], [4.0, 9.939, -8.02], [4.003, 4.208, -7.989], [8.0, 4.216, -7.982], [6.004, 7.075, -6.004], [6.004, 1.415, -6.004], [2.001, 7.075, -6.004], [2.001, 1.415, -6.004], [0.0, 0.0, -6.004], [0.0, 5.66, -6.004], [4.002, 0.0, -6.004], [4.002, 5.66, -6.004], [0.0, 9.905, -4.002], [0.0, 4.245, -4.002], [4.002, 9.905, -4.002], [4.002, 4.245, -4.002], [2.001, 2.83, -4.002], [2.001, 8.49, -4.002], [6.004, 2.83, -4.002], [6.004, 8.49, -4.002], [2.001, 1.415, -2.001], [2.001, 7.075, -2.001], [6.004, 1.415, -2.001], [6.004, 7.075, -2.001], [4.002, 5.66, -2.001], [4.002, 0.0, -2.001], [0.0, 5.66, -2.001], [0.0, 0.0, -2.001], [4.002, 4.245, 0.0], [4.002, 9.905, 0.0], [0.0, 4.245, 0.0], [0.0, 9.905, 0.0], [6.004, 8.49, 0.0], [6.004, 2.83, 0.0], [2.001, 8.49, 0.0], [2.001, 2.83, 0.0], [6.004, 7.075, 2.001], [6.004, 1.415, 2.001], [2.001, 7.075, 2.001], [2.001, 1.415, 2.001], [0.0, 0.0, 2.001], [0.0, 5.66, 2.001], [4.002, 0.0, 2.001], [4.002, 5.66, 2.001], [0.0, 9.905, 4.002], [0.0, 4.245, 4.002], [4.002, 9.905, 4.002], [4.002, 4.245, 4.002], [2.001, 2.83, 4.002], [2.001, 8.49, 4.002], [6.004, 2.83, 4.002], [6.004, 8.49, 4.002], [2.001, 1.415, 6.004], [2.001, 7.075, 6.004], [6.004, 1.415, 6.004], [6.004, 7.075, 6.004], [4.002, 5.66, 6.004], [4.002, 0.0, 6.004], [0.0, 5.66, 6.004], [0.0, 0.0, 6.004], [0.004, 9.972, 8.032], [8.006, 4.269, 7.957], [4.01, 4.155, 7.982], [3.994, 9.964, 8.012], [6.04, 8.579, 7.984], [1.968, 8.572, 7.98], [1.941, 2.835, 8.0], [6.071, 2.813, 8.021], [4.016, 5.884, 9.561], [4.067, 0.346, 9.755], [0.023, 5.854, 9.758], [6.188, 1.392, 10.043], [5.966, 7.118, 10.047], [2.069, 7.123, 10.036], [2.007, 1.583, 10.179], [0.002, 9.597, 11.661], [8.006, 4.541, 11.782], [4.018, 10.713, 12.072], [4.484, 3.676, 12.295], [1.511, 0.202, 12.472], [6.493, 0.222, 12.486], [1.935, 3.017, 12.473], [5.538, 7.303, 12.718], [2.466, 7.292, 12.711], [-0.023, 1.853, 12.919], [3.999, 5.741, 13.655], [4.019, 1.512, 13.658], [4.005, 8.815, 13.688], [1.351, 5.462, 13.769], [1.352, 9.09, 13.775], [6.67, 5.449, 13.769], [6.657, 9.098, 13.789], [1.69, 1.596, 14.27], [6.312, 1.632, 14.255], [0.003, 3.238, 14.752], [0.008, 11.216, 14.901], [5.314, 3.545, 14.996], [0.0, 7.266, 15.144], [2.674, 10.959, 15.06], [5.347, 10.98, 15.072], [2.685, 3.537, 15.067], [5.393, 7.26, 15.216], [2.608, 7.276, 15.22], [4.002, 1.606, 16.37], [6.698, 5.316, 16.456], [1.317, 5.329, 16.45], [1.298, 9.193, 16.466], [6.682, 9.187, 16.486], [4.009, 9.143, 16.497], [3.997, 5.391, 16.48], [6.678, 1.623, 16.467], [1.338, 1.623, 16.481], [0.006, 11.078, 17.791], [0.001, 7.252, 17.816], [0.002, 3.484, 17.799], [5.325, 11.062, 17.787], [5.357, 7.261, 17.83], [5.332, 3.486, 17.778], [2.673, 11.06, 17.792], [2.658, 7.264, 17.826], [2.673, 3.489, 17.806], [6.676, 9.168, 19.177], [6.672, 5.361, 19.158], [6.67, 1.619, 19.14], [4.011, 9.143, 19.165], [4.004, 5.39, 19.146], [4.008, 1.619, 19.122], [1.331, 9.163, 19.119], [1.332, 5.373, 19.163], [1.338, 1.615, 19.201], [5.35, 7.266, 20.536], [5.332, 3.498, 20.489], [5.34, 11.036, 20.472], [2.665, 7.27, 20.501], [2.659, 3.509, 20.528], [2.677, 11.025, 20.499], [-0.004, 7.267, 20.506], [-0.0, 3.501, 20.514], [-0.002, 11.033, 20.517], [3.994, 5.396, 21.829], [4.0, 1.605, 21.821], [4.015, 9.132, 21.86], [1.321, 5.426, 21.888], [1.339, 1.601, 21.863], [1.334, 9.148, 21.809], [6.666, 5.391, 21.871], [6.669, 1.609, 21.812], [6.676, 9.154, 21.909]]}}, {"contact_face": "(100)", "contact_strains_percent": [5.3, -0.7], "area_angstrom2": 45.3, "formula": "Be29Rh41Te26", "electron_barrier_eV": 2.07, "hole_barrier_eV": 0.34, "interface_energy_J_per_m2": 0.41, "rough_electron_barriers_at_the_semiconductors_upper_and_lower_faces_from_the_field_in_its_middle_eV": [2.27, 1.86], "depth_of_the_deepest_atom_whose_bonding_differs_from_the_bulks_angstrom": 4.0, "k_mesh": [6, 4, 1], "largest_force_eV_per_angstrom": 0.048, "relaxation_settled": true, "thickest_mixed_layer_angstrom": 2.6, "contact_atoms": 41, "contact_atoms_over_3.6_angstrom_from_the_semiconductors": 14, "structure_from_the_learned_potential": {"lattice_angstrom": [[0.0, 5.66, 0.0], [-8.005, 0.0, 0.0], [3.127, -0.43, 38.717]], "species": ["Rh", "Rh", "Rh", "Rh", "Rh", "Rh", "Be", "Be", "Rh", "Rh", "Rh", "Rh", "Be", "Rh", "Be", "Te", "Te", "Te", "Te", "Be", "Be", "Be", "Be", "Te", "Te", "Te", "Te", "Be", "Be", "Te", "Te", "Be", "Be", "Te", "Te", "Be", "Be", "Te", "Te", "Be", "Be", "Te", "Te", "Be", "Be", "Te", "Te", "Be", "Be", "Te", "Te", "Be", "Be", "Te", "Te", "Be", "Be", "Be", "Te", "Te", "Rh", "Te", "Te", "Be", "Rh", "Be", "Rh", "Rh", "Rh", "Rh", "Be", "Be", "Rh", "Rh", "Rh", "Rh", "Rh", "Rh", "Rh", "Rh", "Rh", "Rh", "Rh", "Rh", "Rh", "Rh", "Rh", "Rh", "Rh", "Rh", "Rh", "Rh", "Rh", "Rh", "Rh", "Rh"], "cartesian_positions_angstrom": [[-5.978, 5.053, -15.834], [-0.664, 5.042, -15.739], [-3.289, 5.043, -15.747], [-3.317, 2.227, -15.548], [-0.636, 2.238, -15.534], [-5.978, 2.18, -15.486], [-7.206, 3.762, -14.407], [-4.73, 3.751, -14.407], [-1.979, 0.78, -13.775], [-7.284, 0.522, -13.816], [-4.674, 0.525, -13.819], [-1.997, 3.758, -13.627], [-0.4, 2.255, -13.126], [-5.984, 2.629, -12.654], [-3.56, 2.241, -13.096], [-7.962, 4.471, -12.026], [-4.03, 4.472, -12.019], [-2.001, 1.481, -10.092], [-6.0, 1.474, -10.107], [-8.031, 5.789, -9.826], [-3.972, 5.791, -9.819], [-6.004, 2.83, -8.04], [-2.002, 2.802, -8.033], [-0.001, 4.232, -7.988], [-4.001, 4.231, -7.986], [-6.004, 1.415, -6.004], [-2.001, 1.415, -6.004], [-4.002, 0.0, -6.004], [0.0, 0.0, -6.004], [-4.002, 4.245, -4.002], [0.0, 4.245, -4.002], [-2.001, 2.83, -4.002], [-6.004, 2.83, -4.002], [-2.001, 1.415, -2.001], [-6.004, 1.415, -2.001], [0.0, 0.0, -2.001], [-4.002, 0.0, -2.001], [0.0, 4.245, 0.0], [-4.002, 4.245, 0.0], [-6.004, 2.83, 0.0], [-2.001, 2.83, 0.0], [-6.004, 1.415, 2.001], [-2.001, 1.415, 2.001], [-4.002, 0.0, 2.001], [0.0, 0.0, 2.001], [-4.002, 4.245, 4.002], [0.0, 4.245, 4.002], [-2.001, 2.83, 4.002], [-6.004, 2.83, 4.002], [-2.001, 1.415, 6.004], [-6.004, 1.415, 6.004], [0.0, 0.0, 6.004], [-4.002, 0.0, 6.004], [-4.022, 4.223, 7.958], [-7.998, 4.332, 8.059], [-1.934, 2.927, 7.958], [-6.091, 2.872, 8.005], [-3.974, 5.692, 9.84], [-2.056, 1.492, 9.981], [-5.982, 1.468, 10.103], [-0.094, 1.659, 11.803], [-3.559, 4.261, 11.933], [-7.838, 4.448, 11.947], [-2.764, 1.769, 12.362], [-5.458, 2.4, 12.54], [-5.605, 4.408, 13.352], [-1.548, 3.302, 13.602], [-4.111, 0.416, 13.732], [-1.493, 0.425, 13.792], [-6.88, 0.425, 13.803], [-7.181, 2.868, 14.027], [-4.01, 3.092, 14.301], [-5.522, 1.871, 15.504], [-2.816, 4.644, 15.592], [-0.165, 4.588, 15.626], [-2.815, 1.774, 15.648], [-5.52, 4.577, 15.591], [-0.227, 1.799, 15.68], [-4.179, 3.207, 17.447], [-1.521, 3.23, 17.493], [-6.846, 3.216, 17.446], [-4.187, 0.365, 17.454], [-1.516, 0.319, 17.558], [-6.855, 0.368, 17.458], [-2.861, 1.786, 19.32], [-0.173, 1.782, 19.304], [-5.518, 1.788, 19.307], [-2.866, 4.62, 19.368], [-0.172, 4.596, 19.367], [-5.512, 4.611, 19.359], [-1.489, 0.451, 21.183], [-6.849, 0.406, 21.145], [-4.215, 0.454, 21.193], [-1.497, 3.146, 21.213], [-6.852, 3.128, 21.215], [-4.206, 3.144, 21.223]]}, "structure_relaxed_in_r2scan": {"lattice_angstrom": [[0.0, 5.66, 0.0], [-8.005, 0.0, 0.0], [3.138, -0.414, 38.68]], "species": ["Rh", "Rh", "Rh", "Rh", "Rh", "Rh", "Be", "Be", "Rh", "Rh", "Rh", "Rh", "Be", "Rh", "Be", "Te", "Te", "Te", "Te", "Be", "Be", "Be", "Be", "Te", "Te", "Te", "Te", "Be", "Be", "Te", "Te", "Be", "Be", "Te", "Te", "Be", "Be", "Te", "Te", "Be", "Be", "Te", "Te", "Be", "Be", "Te", "Te", "Be", "Be", "Te", "Te", "Be", "Be", "Te", "Te", "Be", "Be", "Be", "Te", "Te", "Rh", "Te", "Te", "Be", "Rh", "Be", "Rh", "Rh", "Rh", "Rh", "Be", "Be", "Rh", "Rh", "Rh", "Rh", "Rh", "Rh", "Rh", "Rh", "Rh", "Rh", "Rh", "Rh", "Rh", "Rh", "Rh", "Rh", "Rh", "Rh", "Rh", "Rh", "Rh", "Rh", "Rh", "Rh"], "cartesian_positions_angstrom": [[-5.985, 5.005, -15.887], [-0.673, 5.024, -15.778], [-3.294, 5.026, -15.788], [-3.317, 2.198, -15.51], [-0.635, 2.203, -15.499], [-5.979, 2.143, -15.473], [-7.23, 3.746, -14.418], [-4.729, 3.747, -14.42], [-1.979, 0.728, -13.802], [-7.286, 0.513, -13.836], [-4.683, 0.501, -13.83], [-1.991, 3.73, -13.601], [-0.39, 2.231, -13.087], [-5.985, 2.602, -12.659], [-3.58, 2.222, -13.089], [-7.964, 4.488, -12.032], [-4.016, 4.479, -12.023], [-1.993, 1.487, -10.056], [-5.995, 1.464, -10.113], [-8.03, 5.78, -9.836], [-3.96, 5.78, -9.835], [-5.998, 2.828, -8.039], [-1.996, 2.815, -8.013], [0.009, 4.237, -7.988], [-4.001, 4.238, -7.987], [-6.004, 1.415, -6.004], [-2.001, 1.415, -6.004], [-4.002, 0.0, -6.004], [0.0, 0.0, -6.004], [-4.002, 4.245, -4.002], [0.0, 4.245, -4.002], [-2.001, 2.83, -4.002], [-6.004, 2.83, -4.002], [-2.001, 1.415, -2.001], [-6.004, 1.415, -2.001], [0.0, 0.0, -2.001], [-4.002, 0.0, -2.001], [0.0, 4.245, 0.0], [-4.002, 4.245, 0.0], [-6.004, 2.83, 0.0], [-2.001, 2.83, 0.0], [-6.004, 1.415, 2.001], [-2.001, 1.415, 2.001], [-4.002, 0.0, 2.001], [0.0, 0.0, 2.001], [-4.002, 4.245, 4.002], [0.0, 4.245, 4.002], [-2.001, 2.83, 4.002], [-6.004, 2.83, 4.002], [-2.001, 1.415, 6.004], [-6.004, 1.415, 6.004], [0.0, 0.0, 6.004], [-4.002, 0.0, 6.004], [-4.023, 4.224, 7.963], [-7.99, 4.322, 8.054], [-1.935, 2.924, 7.935], [-6.078, 2.865, 7.998], [-3.983, 5.683, 9.851], [-2.053, 1.456, 9.924], [-5.99, 1.476, 10.117], [-0.146, 1.636, 11.735], [-3.533, 4.272, 11.935], [-7.781, 4.381, 11.982], [-2.725, 1.762, 12.332], [-5.489, 2.458, 12.544], [-5.582, 4.465, 13.337], [-1.564, 3.317, 13.6], [-4.118, 0.476, 13.685], [-1.475, 0.42, 13.792], [-6.879, 0.464, 13.791], [-7.126, 2.944, 14.146], [-4.003, 3.072, 14.314], [-5.508, 1.832, 15.556], [-2.816, 4.676, 15.555], [-0.175, 4.584, 15.599], [-2.807, 1.746, 15.649], [-5.514, 4.57, 15.57], [-0.222, 1.79, 15.702], [-4.167, 3.248, 17.404], [-1.526, 3.268, 17.471], [-6.853, 3.229, 17.414], [-4.195, 0.342, 17.468], [-1.516, 0.279, 17.547], [-6.849, 0.313, 17.456], [-2.845, 1.807, 19.279], [-0.173, 1.799, 19.253], [-5.514, 1.807, 19.256], [-2.866, 4.589, 19.383], [-0.171, 4.574, 19.378], [-5.509, 4.577, 19.358], [-1.5, 0.461, 21.141], [-6.846, 0.431, 21.117], [-4.201, 0.469, 21.146], [-1.481, 3.081, 21.218], [-6.846, 3.072, 21.198], [-4.215, 3.087, 21.212]]}}], "notes_on_the_results": {"notes": ["in all of its cells the two crystals have mixed, so the interface isn't abrupt: the barrier there is that of the mixed layer found, and not of the contact's own crystal and face, and the interface energy includes the heat of that reaction, as far as this thin cell and short search let it go", "the search could add or remove atoms at the chemical potentials given, as if from a reservoir, and the interface energy includes what that gained; had the two crystals been their only source, with pure elements left over, the same cells would give 0.67 J/m², or less if those elements reacted in turn"]}, "run_times": ["structure search with the learned potential PET-MAD, 8 runs (91 to 209 atoms): 357 to 1,281 s each on 16 vCPUs (AMD EPYC, Intel Xeon).", "r²SCAN relaxation in our DFT code (209 atoms): 546 s on 60 vCPUs (AMD EPYC).", "r²SCAN single point in our DFT code (209 atoms): 665 s on 60 vCPUs (Intel Xeon).", "r²SCAN relaxation in our DFT code, 2 runs (96 to 203 atoms): 97 to 405 s each on 16 vCPUs (AMD EPYC).", "r²SCAN single point in our DFT code (203 atoms): 133 s on 60 vCPUs (Intel Xeon).", "r²SCAN single point in our DFT code (96 atoms): 157 s on 16 vCPUs (AMD EPYC)."]}